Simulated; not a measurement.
{"formula": "NbFeRuIr", "space_group": "Pmmm", "property": "relaxed structure and formation energy", "method": {"name": "r²SCAN", "program": "dft", "known_error": "On magnetic metals in our tests, it missed measured formation enthalpies by 0.08 eV per atom and volumes by 2% on average. Its competing phases and elements may have used any of our builds. Put on one zero, their energies agreed within 0.13 meV per atom in nine of ten, but about one magnetic run in fifty ended in another state."}, "notes": ["A learned potential took the relaxation's first steps, and DFT finished it. No distortion of lower symmetry was looked for, except any that an order of spins or orbitals brings, so the crystal may be unstable against one.", "The values with spin–orbit coupling rest on a further run, with no atom moved and the spins started along c. All the others leave it out.", "The hull is built from a list of measured and predicted phases of these elements, in the same method. Most of those were relaxed by a learned potential and then loosely by DFT, which in a few left the potential's cell as it was.", "In our tests the cohesive energies of 22 transition metals missed by 0.4 eV per atom on average, and a compound carries its elements' errors in proportion.", "The states at the Fermi level are averaged over about 0.1 eV.", "Our list of phases has no other structure of this formula, so none was compared.", "r²SCAN puts the magnetic metals Cr, Fe and Co too low in energy beside many of their compounds, so one that has been made can seem unstable, most of all where that element is among its competing phases. In our tests, the formation energies of CoSb, Co₂P, Zr₂Co, HfCo₂, FeGe, FeSi and Cr₃Si lay about 0.1 to 0.2 eV per atom above measured ones, but those of Pt's alloys with Cr or Fe (CrPt₃, FePt, FePt₃ and Fe₃Pt) lay about as far below.", "r²SCAN can give a metal moments that are too large, or that the real one lacks, and can choose the wrong order."], "structure": {"cell": {"a": 3.565, "b": 3.964, "c": 4.061}, "sites": [["Nb", "1a", 0, 0, 0], ["Fe", "1g", 0, 0.5, 0.5], ["Ru", "1f", 0.5, 0.5, 0], ["Ir", "1d", 0.5, 0, 0.5]], "relaxed_in": "r²SCAN", "before_relaxation": {"source": "a calculated one from the Alexandria database", "space_group": "Pmmm", "cell": {"a": 3.778, "b": 3.875, "c": 3.938}, "sites": [["Nb", "1a", 0, 0, 0], ["Fe", "1g", 0, 0.5, 0.5], ["Ru", "1f", 0.5, 0.5, 0], ["Ir", "1d", 0.5, 0, 0.5]]}}, "values": {"formation_energy_eV_per_atom": -0.306, "energy_above_hull_meV_per_atom": 67, "cohesive_energy_eV_per_atom": 6.44, "band_gap_eV": 0.0, "states_at_fermi_level_per_eV_per_atom": 0.58, "unenhanced_sommerfeld_coefficient_mJ_per_K2_per_mol_of_atoms": 1.37, "density_g_per_cm3": 12.79, "volume_Å3_per_atom": 14.35, "magnetic_order": "antiferromagnetic", "kind_of_order_is_decided_in_this_method": true, "net_moment_μB_per_formula_unit": 0.0, "formation_energy_with_spin_orbit_eV_per_atom": -0.306, "band_gap_with_spin_orbit_eV": 0.0, "states_at_fermi_level_with_spin_orbit_per_eV_per_atom": 0.59, "dimensions_of_bonding": 3, "is_polar": false, "nearest_neighbours_Å": {"Fe–Ir": 2.67, "Nb–Ru": 2.67}, "neighbours": {"Nb": "4 Ru at 2.67 Å, 4 Ir at 2.70 Å and 4 Fe at 2.84 Å [cuboctahedron]", "Fe": "4 Ir at 2.67 Å, 4 Ru at 2.70 Å and 4 Nb at 2.84 Å [cuboctahedron]", "Ru": "4 Nb at 2.67 Å, 4 Fe at 2.70 Å and 4 Ir at 2.84 Å [cuboctahedron]", "Ir": "4 Fe at 2.67 Å, 4 Nb at 2.70 Å and 4 Ru at 2.84 Å [cuboctahedron]"}, "shortest_distances_of_other_pairs_Å": {"Nb–Nb": 3.57, "Fe–Fe": 3.57, "Ru–Ru": 3.57, "Ir–Ir": 3.57}, "lowest_mixture_of_other_formulas": [{"formula": "Nb2RuIr3", "space_group": "Cmmm", "share_of_atoms": 0.5, "formation_energy_eV_per_atom": -0.595, "structure_is_from": "Alexandria"}, {"formula": "NbFeRu2", "space_group": "Fm-3m", "share_of_atoms": 0.333, "formation_energy_eV_per_atom": -0.228, "structure_is_from": "the Materials Project"}, {"formula": "Fe", "share_of_atoms": 0.167}], "energy_above_that_mixture_meV_per_atom": 67}, "notes_on_the_results": {"notes": ["The formation energy is relative to bcc Nb, ferromagnetic bcc Fe, hcp Ru and fcc Ir."]}, "run_times": {"relaxation_and_ground_state": ["The learned potential PET-OMat, first guess at the structure, which DFT may not use (4 atoms): 7 s on 4 vCPUs (Intel Xeon).", "r²SCAN single point, 19 runs: from 6 s (4 atoms, 784 k-points, light settings) to 23 s (8 atoms, 360 k-points, spin-polarised, light settings) on 4 vCPUs (AMD EPYC), summing to 4.7 min.", "r²SCAN single point, 3 runs (spin-polarised): from 7 s (16 atoms, 192 k-points, light settings) to 14 s (8 atoms, 800 k-points) on 16 vCPUs (AMD EPYC), summing to 31 s.", "r²SCAN relaxation, 3 runs (spin-polarised): from 11 s (4 atoms, 640 k-points, 6 steps) to 24 s (4 atoms, 3,718 k-points, 5 steps) on 16 vCPUs (AMD EPYC), summing to 51 s.", "r²SCAN single point with band energies (8 atoms, 800 k-points, bands at 302 k-points, spin-polarised): 25 s on 16 vCPUs (AMD EPYC).", "r²SCAN single point with density of states (8 atoms, 200 k-points, 1,600-point k-mesh for the density of states, spin-polarised): 14 s on 16 vCPUs (AMD EPYC).", "r²SCAN+SOC single point with density of states (8 atoms, 200 k-points, 1,600-point k-mesh for the density of states): 37 s on 16 vCPUs (AMD EPYC).", "Together these used 61 vCPU-minutes."]}}